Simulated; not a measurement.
{"formula": "MgSiAs2", "space_group": "I-42d", "property": "core-level binding energy in X-ray photoemission", "of": {"line": "As 3d5/2"}, "method": {"name": "HSE06 without the valence electrons' spin–orbit coupling, with a core electron taken out of one atom in a supercell of 64 atoms, and the valence electrons relaxed (ΔSCF)", "program": "dft", "known_error": "In our tests without moments, this calculation in HSE06 put 15 measured lines of elements past Ti too low by 0.4 to 2.8 eV, so only differences between one element's crystals should be set against measurements."}, "notes": ["The hole leaves the supercell charged. The DFT code adds 0.21 eV for its periodic images, with the electrons' permittivity of 8.6 to 9.0 that it gives in r²SCAN.", "Counted from the valence band's top, an energy tells as much of that top as of the atom's charge, and a spectrum that is counted from the Fermi level would lie higher.", "The energies are the calculation's own, with no measured line to set their scale. In the supercell, the DFT code's search for a lower state of the electrons was off. Satellites, vibrations and surfaces are left out.", "The remaining notes are on the crystal's structure and ground state.", "The gap in r²SCAN is typically 20 to 30% too narrow, by our tests."], "structure": {"cell": {"a": 5.917, "c": 10.686}, "sites": [["Mg", "4a", 0, 0, 0], ["Si", "4b", 0, 0, 0.5], ["As", "8d", 0.2865, 0.25, 0.125]], "relaxed_in": "r²SCAN", "starting_structure": "a calculated one from the Materials Project"}, "values": {"binding_energy_from_the_valence_band_top_eV": 39.68, "counted_from": "the valence band's top"}, "ground_state": {"method": "r²SCAN", "program": "dft", "energy_above_hull_meV_per_atom": 0, "magnetic_order": "none"}, "notes_on_the_results": {"notes": ["The same calculation in plain r²SCAN gives 40.78 eV. Part of that difference is the core's own, and alike in all of the element's crystals."]}, "run_times": {"this_property": ["HSE06 single point (8 atoms, 72 k-points): 23 s on 16 vCPUs (AMD EPYC).", "r²SCAN DFPT permittivity and Born charges with their ground state (8 atoms, 5×5×5 k-mesh, 6×6×6 k-mesh for the field's response in a reduced basis): 72 s on 16 vCPUs (AMD EPYC).", "pydefect, image-charge correction: 3 s on 4 vCPUs (AMD EPYC).", "HSE06 ΔSCF core-level binding energy from a ground state and a spin-polarised core-hole run (64 atoms, 9 k-points): 43 min on 32 vCPUs (Intel Xeon).", "r²SCAN single point (8 atoms, 72 k-points): 7 s on 4 vCPUs (AMD EPYC).", "r²SCAN ΔSCF core-level binding energy from a ground state and a spin-polarised core-hole run (64 atoms, 9 k-points): 79 s on 16 vCPUs (AMD EPYC).", "Together these used 24 vCPU-hours."]}}